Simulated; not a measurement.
{"formula": "Cs2RbK3H6", "space_group": "C2/m", "property": "band gap", "method": {"name": "HSE06, without phonons or spin–orbit coupling, but for the values that name the coupling", "program": "dft", "known_error": "In our tests on 150 semiconductors to which it gave 1 to 4 eV, HSE06 missed the measured gap by 0.3 eV on average, and was up to about 1 eV too narrow in ionic ones."}, "notes": ["Coordinates of k are in the reciprocal axes of the conventional cell."], "values": {"band_gap_eV": 3.65, "gap_type": "indirect", "valence_top_at": "Γ", "conduction_bottom_at": "zone-boundary point k = (0.5, 0.5, 0)", "least_direct_gap_eV": 3.71, "least_direct_gap_at": "Γ", "band_gap_with_spin_orbit_eV": 3.65}, "structure": {"cell": {"a": 18.277, "b": 4.14, "c": 8.404, "beta": 104.25}, "sites": [["Cs", "4i", 0.332, 0, 0.6661], ["Rb", "2a", 0, 0, 0], ["K", "2c", 0, 0, 0.5], ["K", "4i", 0.3351, 0, 0.164], ["H", "4i", 0.1583, 0, 0.6013], ["H", "4i", 0.1688, 0, 0.0656], ["H", "4i", 0.4951, 0, 0.2529]], "relaxed_in": "r²SCAN+rVV10", "starting_structure": "a calculated one from the Alexandria database"}, "ground_state": {"method": "r²SCAN+rVV10", "program": "dft", "energy_above_hull_meV_per_atom": 17, "band_gap_eV": 2.96, "magnetic_order": "none"}, "notes_on_the_results": {"notes": ["Spin–orbit coupling doesn't change the gap in r²SCAN on this structure, and so is taken not to change HSE06's."]}, "run_times": {"this_property": ["HSE06 single point with band energies (12 atoms, 36 k-points, bands at 5 k-points): 14 s on 16 vCPUs (Intel Xeon).", "r²SCAN single point, 2 runs (12 atoms): 4 s (36 k-points) and 8 s (135 k-points) on 4 vCPUs (AMD EPYC).", "r²SCAN single point with band energies (12 atoms, 36 k-points, bands at 85 k-points): 6 s on 16 vCPUs (Intel Xeon).", "r²SCAN single point with band energies (12 atoms, 36 k-points, bands at 35 k-points): 7 s on 4 vCPUs (AMD EPYC).", "r²SCAN+SOC single point with band energies (12 atoms, 36 k-points, with a search for the band edges over many further k-points): 13 s on 16 vCPUs (Intel Xeon).", "Together these used 10 vCPU-minutes.", "Of these, the runs added for a study of the band edges with spin–orbit coupling (methods run: r²SCAN, r²SCAN+SOC) used 6.3 vCPU-minutes.", "A calculation may also rest on runs that weren't added for it."]}}